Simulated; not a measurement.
{"formula": "RhSbSe", "space_group": "P2_13", "property": "point defect", "of": {"defect": "N on Se's site"}, "method": {"name": "HSE06 supercell at one k-point, with the atoms held where r²SCAN left them after a search in PBEsol, and corrected for its size", "program": "VASP 6.6.1, with our DFT code for the band gap and the permittivities, and pydefect 0.10.1 for the correction", "known_error": "Only two deep acceptors' levels were checked, which were 0.06 and 0.13 eV deeper than measured."}, "notes": ["Charges from +1 to −1 were calculated, in a supercell of 48 atoms whose images lie 10.8 Å apart. There, at one mean-value k-point, away from Γ, VASP relaxed nine defect structures with PBEsol, and then, with r²SCAN, the best at each charge that the defect held. A relaxation stops, often at its first step in the second functional, once it is predicted to gain under 4 meV more in the first or 8 meV in the second, and that gain is counted. One that runs out of steps may have up to 50 meV left. The size correction (after Kumagai and Oba) uses a static permittivity of 25.", "Only the nearest neighbours are listed, so longer bonds may be left out."], "caution": "The crystal's structure or ground state is in some doubt; see the notes after the results.", "structure": {"cell": {"a": 6.224}, "sites": [["Rh", "4a", 0.2539, 0.2539, 0.2539], ["Sb", "4a", 0.6271, 0.6271, 0.6271], ["Se", "4a", 0.8713, 0.8713, 0.8713]], "relaxed_in": "r²SCAN", "starting_structure": "a calculated one from the Materials Project"}, "values": {"host_band_gap_eV": 1.19}, "ground_state": {"method": "r²SCAN", "program": "our DFT code", "energy_above_hull_meV_per_atom": 0, "magnetic_order": "none"}, "notes_on_the_results": {"notes": ["VASP then ran HSE06 on three of the defect's structures and on the perfect cell, with the atoms held. Those are the states that were stable in r²SCAN or might become so, and the hybrid hasn't tested any other charge. The valence-band top is the perfect cell's highest level, moved by r²SCAN's step from its k-point to the true top, and the gap of 1.2 eV is HSE06's by our DFT code. These values leave out spin–orbit coupling, which narrows the ground state's gap by 0.05 eV.", "As the Fermi level rises through the gap, the defect's charge goes from 0 to −1. (0/−1) lies 0.65 eV above the valence-band top and 0.54 eV below the conduction-band bottom. No positive state was found to be stable in the gap (though the crossing (+1/0) lies only 0.01 eV inside the valence band).", "Counting from the valence-band top, the study from r²SCAN's energies, in the same gap, has (+1/0) at 0.19 eV; (0/−1) at 0.55 eV.", "At a charge of −1, it has 1 Sb at 2.12 Å and 3 Rh at 2.45 to 2.51 Å, where Se had 3 Rh at 2.57 Å and 1 Sb at 2.63 Å. At a charge of 0, with one unpaired electron and 62% of the atoms' spin on one N, it has 1 Sb at 2.16 Å and 2 Rh at 2.19 to 2.24 Å, where Se had 3 Rh at 2.57 Å and 1 Sb at 2.63 Å (of which 1 Rh is now 3.28 Å away), and lies 0.6 Å off the site.", "The remaining notes are on the crystal's structure and ground state.", "Without spin–orbit coupling, a narrow gap in r²SCAN of a compound of Sb, Te, Hg or Tl can be too wide as well as too narrow."]}, "run_times": {"this_property": ["Our DFT code, HSE06 single point with band energies (12 atoms, 54 k-points, bands at 5 k-points): 1.7 min on 16 vCPUs (AMD EPYC).", "Our DFT code, HSE06 single point (12 atoms, 54 k-points): 33 s on 16 vCPUs (AMD EPYC).", "Our DFT code, r²SCAN single point with band energies (12 atoms, 5×5×5 k-mesh, bands at 4 k-points): 10 s on 4 vCPUs (AMD EPYC).", "Our DFT code, r²SCAN DFPT Γ-point phonons, permittivity and Born charges with their ground state (12 atoms, 5×5×5 k-mesh, further k-points of its own for the field's response): 73 s on 16 vCPUs (AMD EPYC).", "pydefect, finite-size charge corrections, 10 runs: 2 to 3 s each on 4 vCPUs, summing to 23 s.", "Its runs, timed or not, include those on the perfect crystal, and the semilocal search for the defect's structures."]}}